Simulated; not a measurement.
{"formula": "Ba2SrZn3", "space_group": "P4/mmm", "property": "Bader charges", "method": {"name": "r²SCAN, with Bader's analysis of the density", "program": "our DFT code", "known_error": "In our tests on over 100 crystals, our DFT code's and VASP's mean charges of an element differed by 0.01 e in the median, and by about 0.3 e at most, in perchlorates, where our DFT code's match a calculation with all the electrons."}, "notes": ["Sites are numbered by element in the order of the structure's list, and are given only where an element's atoms differ by 0.05 e or more.", "A Bader charge is not an oxidation state: in a salt it's usually smaller, and in an alloy it also counts how the atoms share the space.", "Our own script averages the atoms' charges, and gives any maximum of the density on a bond between two like atoms of a non-metal or metalloid to those atoms.", "Electrons between the atoms, as in an electride, count as an atom's unless the density has a maximum there."], "values": {"mean_charges_e": {"Ba": 1.03, "Sr": 1.24, "Zn": -1.1}, "charges_of_unlike_sites_e": {"Zn1": -1.03, "Zn2": -1.14}, "mean_basin_volumes_Å3": {"Ba": 31.0, "Sr": 22.4, "Zn": 36.3}}, "structure": {"cell": {"a": 4.009, "c": 12.017}, "sites": [["Ba", "2g", 0, 0, 0.328], ["Sr", "1a", 0, 0, 0], ["Zn", "1d", 0.5, 0.5, 0.5], ["Zn", "2h", 0.5, 0.5, 0.1527]], "relaxed_in": "r²SCAN", "starting_structure": "a calculated one from the Alexandria database"}, "ground_state": {"method": "r²SCAN", "program": "our DFT code", "energy_above_hull_meV_per_atom": 42, "magnetic_order": "none"}, "run_times": {"this_property": ["Our DFT code, r²SCAN single point with Bader charges (6 atoms, 432 k-points): 14 s on 4 vCPUs (AMD EPYC)."]}}